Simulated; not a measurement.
{"formula": "MgF2", "space_group": "P4_2/mnm", "property": "point defect", "of": {"defect": "Cl on F's site"}, "method": {"name": "r²SCAN supercell at one k-point, searched from several starting structures in PBEsol, corrected for its size, and set against HSE06's band edges", "program": "VASP 6.6.1, with our DFT code for the band edges and the permittivity, and pydefect 0.10.1 for the correction", "known_error": "This sort of defect wasn't checked systematically, but donors' levels deeper than 0.1 eV were 0.4 eV from measured ones on average, and anion vacancies' 0.6 eV; formation energies were 0.5 eV off for Schottky and Frenkel pairs, nearly all in halides, and a like calculation of neutral oxygen vacancies was 0.8 eV off."}, "notes": ["Charges from +4 to −2 were calculated, in a supercell of 78 atoms whose images lie 9.7 Å apart. There, at one mean-value k-point, away from Γ, VASP relaxed 22 defect structures with PBEsol, and then, with r²SCAN, the best at each charge that the defect held. A relaxation stops, often at its first step in the second functional, once it is predicted to gain under 4 meV more in the first or 8 meV in the second, and that gain is counted. One that runs out of steps may have up to 50 meV left. The size correction (after Kumagai and Oba) uses a static permittivity of 4.6 to 5.4 by axis.", "The remaining notes are on the crystal's structure and ground state.", "The gap of a halide in r²SCAN is typically 25 to 35% too narrow, by our tests."], "caution": "Some of these results are doubtful; see the notes after them.", "values": {"host_band_gap_eV": 9.47, "stable_charges": [1, 0], "transition_levels": [{"charges": "+1/0", "above_valence_band_eV": 1.68, "below_conduction_band_eV": 7.79}], "formation_energy_with_fermi_level_at_valence_band_top_eV": {"+2": -0.38, "+1": -0.38, "0": 1.3}, "formation_energy_with_fermi_level_in_mid_gap_eV": 1.3, "growth_for_these_energies": {"favours_the_defect": "most", "chemical_potentials_from_elements_at_0_K_eV": {"Cl": -3.25, "F": -5.75}, "in_equilibrium_with": ["solid MgCl₂ from the Materials Project"]}, "unpaired_electrons": {"+1": 1, "0": 0}, "capture_of_a_carrier": {"charge_before": 1, "captures": "electron", "zero_phonon_line_eV": 7.79, "relaxation_energy_eV": 1.51, "mean_phonon_energy_meV": 58, "huang_rhys_factor": 26.1, "classical_barrier_to_nonradiative_capture_eV": 6.55, "emission_peak_if_radiative_eV": 6.29, "emission_width_at_300_K_eV": 0.77}}, "structure": {"cell": {"a": 4.622, "c": 3.046}, "sites": [["Mg", "2a", 0, 0, 0], ["F", "4f", 0.303, 0.303, 0]], "relaxed_in": "r²SCAN", "starting_structure": "a calculated one from the Materials Project"}, "ground_state": {"method": "r²SCAN", "program": "our DFT code", "energy_above_hull_meV_per_atom": 0, "magnetic_order": "none"}, "notes_on_the_results": {"notes": ["Aligned by the mean electrostatic potential, HSE06's valence-band top lies 1.12 eV below r²SCAN's, and its conduction-band bottom 0.31 eV above r²SCAN's, whose gap is 8.04 eV with the supercell's settings. Unless it is said below, a deep level stays put while those edges move, so its depth changes by that edge's shift.", "At a charge of 0, it has 3 Mg at 2.25 to 2.29 Å, where F had 3 Mg at 1.99 Å. At a charge of +1, with one unpaired electron and 70% of the atoms' spin on one Cl, it has 3 Mg at 2.35 to 2.41 Å and 7 F at 2.73 to 2.82 Å, where F had 3 Mg at 1.99 Å and 7 F at 2.58 to 2.81 Å.", "At a charge of +2 it or the atoms near it can rearrange, but the best such structure that was found misses being stable by 0.01 eV where it comes nearest: it has 2 F at 1.82 to 2.02 Å, where F had 3 Mg at 1.99 Å (of which 3 Mg are now 2.38 to 2.84 Å away), and lies 0.8 Å off the site, and one F atom has moved 0.9 Å towards the defect's site.", "At a charge of +1 the defect can capture an electron from the conduction-band bottom, which frees 7.79 eV. The atoms then move, by 2.0 amu^½ Å in mass-weighted distance, and give 1.51 eV to phonons, so the emission peaks at 6.29 eV. Of that relaxation, 0.66 eV is the correction for the cell's size, mostly for the ions' polarisation beyond it. The motion and its forces are only those within the cell. By the forces that set off that motion, the phonons' mean energy is 58 meV, and so the Huang–Rhys factor is 26. That makes the band 0.69 eV wide at half its height in the cold, and 0.77 eV at 300 K. The two states' parabolas cross 6.6 eV up, which is the classical barrier to capture without light. Any error in HSE06's gap passes into these energies. Stiff modes rule the phonons' mean energy, so the Huang–Rhys factor is a lower bound. In our tests in GaN, this method's emission peaks were 0.15 to 0.9 eV too low.", "With the Fermi level at the valence-band top, the formation energy is 1.10 eV at a charge of +3. By these runs that charge is never stable, and in a larger cell the defect may not keep it.", "Cl₂ and F₂ are taken as no richer than at 1000 K and 1 bar, and all else is at 0 K. With the Fermi level less than 0.38 eV above the valence-band top its energy is below zero, so it would form until it had pushed the Fermi level back.", "The size correction reaches 1.9 eV, so the energy at a charge of +2 is less sure. An electron that might trap itself beside it wasn't sought. Only the nearest neighbours are listed, so longer bonds may be left out. HSE06 often makes so wide a gap too narrow, by a few tenths of an eV or, in the widest, by over 2 eV, so levels may lie further from one edge or both than is given, and one just inside the true gap may be missed. The edges' error also passes into the formation energies of charged states, and of those with a shallow or localised carrier.", "The remaining notes are on the crystal's structure and ground state.", "The crystal's relaxation began in space group Pnnm with 6 atoms in the primitive cell, and ended within 0.03 Å of the higher symmetry of space group P4_2/mnm."]}, "run_times": {"this_property": ["Our DFT code, r²SCAN single point (6 atoms, 128 k-points): 4 s on 4 vCPUs (AMD EPYC).", "Our DFT code, HSE06 single point with band energies (6 atoms, 108 k-points, bands at 2 k-points): 10 s on 16 vCPUs (AMD EPYC).", "Our DFT code, r²SCAN single point with band energies (6 atoms, 490 k-points, bands at 4 k-points): 8 s on 4 vCPUs (AMD EPYC).", "Our DFT code, r²SCAN DFPT Γ-point phonons, permittivity and Born charges with their ground state (6 atoms, 128 k-points, further k-points of its own for the field's response): 13 s on 4 vCPUs (AMD EPYC).", "pydefect, finite-size charge corrections, 23 runs: 2 to 3 s each on 4 vCPUs (AMD EPYC), summing to 53 s.", "Its runs, timed or not, include those on the perfect crystal, and any on an element, but not those behind its hull of competing phases."]}}